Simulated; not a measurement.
{"material": "amorphous Ta₅₁Si₃₁Ti₁₀Ga₈ oxide", "family": "optical oxide films and glasses", "design": {"base": "Ta", "second": "Ga", "second_percent": 8, "third": "Si", "third_percent": 31, "fourth": "Ti", "fourth_percent": 10}, "nominal_atomic_percent": {"Ga": 2.49, "O": 68.9, "Si": 9.64, "Ta": 15.86, "Ti": 3.11}, "method": "One cell of this glass, which learned potentials quenched from the melt and DFT then relaxed. One cell's values scatter about the glass's. Springs kept the hot anions from pairing. So fast a quench leaves more disorder than a real glass has, and the composition may really crystallise or unmix. VASP then calculated the cells in r²SCAN+rVV10 at one k-point, without spin. A cell counts as relaxed if no force is over 0.15 eV/Å. A learned potential proposes how the ions follow a strain or a field, and directions in which it slides are pinned. That can leave one cell's modulus a fifth too high. The moduli are Voigt's averages, an upper bound. Neighbours are counted within 1.32 times the cation's usual distance to its three nearest anions, and their means are over the cations. The mean bond length averages each kind of bond's median. The formation energy is from the elements' crystals and molecules, whose runs had their own cutoff and k-meshes, with no correction. The electrons' responses are plain r²SCAN's. The spectrum is of independent electrons on a finer mesh, with the empty bands raised by HSE06's shift. Tauc's line is fitted where α is 30,000 to 200,000 per cm, and no gap is given where it ends well below the cells' lowest transitions. The index is at 633 nm, from ε∞ in a finite field, with that spectrum's dispersion.", "check_against_measurements": {"summary": "Against measurements on dense films and bulk glasses of oxides and oxynitrides, this method's mean error, and its root-mean-square error in a change, were: density 1% low and 5% (45 cases); Young's modulus 18% low and 21% (29 cases); index 1% high and 3% (34 cases); dielectric constant κ 3% low and 37% (76 cases); Tauc gap 13% low and 23% (31 cases, and 1 with no value). Over amorphous materials of all sorts, they were 1% high and 2% for 50 bond lengths, and 1% high and 13% for 53 coordination numbers. No formation energy or thermal conductivity was compared.", "properties": {"density": {"bar": "met", "least_change_taken_as_resolved": "12%"}, "Young's modulus": {"bar": "missed, with an error in a change of 21% (23% among films), against a bar of 11% and 64% for predicting no change", "least_change_taken_as_resolved": "26%"}, "refractive index": {"bar": "missed, with an error in a change of 4.1% among films, against a bar of 3.5% and 19% for predicting no change", "least_change_taken_as_resolved": "7%"}, "dielectric constant κ": {"bar": "missed, with an error in a change of 37% (45% among films), against a bar of 15% and 90% for predicting no change", "least_change_taken_as_resolved": "57%"}, "Tauc gap": {"bar": "missed, with an error in a change of 23%, against a bar of 9% and 39% for predicting no change", "least_change_taken_as_resolved": "26%"}, "mean bond length": {"bar": "missed, with an error in a change of 2.7% among films, against a bar of 2% and 22% for predicting no change", "least_change_taken_as_resolved": "4%"}, "mean coordination number": {"bar": "missed, with an error in a change of 13% (15% among films), against a bar of 10% and 69% for predicting no change", "least_change_taken_as_resolved": "17%"}}}, "atoms_in_the_cell": {"Ga": 2, "O": 69, "Si": 10, "Ta": 16, "Ti": 3}, "density_g_per_cm3": 5.043, "mean_coordination": 4.677, "mean_bond_length_angstrom": 1.84, "formation_energy_ev_per_atom": -2.931, "failures": ["It gave no elastic constants. They came out unstable, which this method's noise can cause."], "structure_from_the_learned_potential": {"cubic_cell_side_angstrom": 11.502, "positions_angstrom": {"Ga": [[5.27, 1.062, 0.928], [2.223, 1.202, 0.844]], "O": [[9.833, 7.515, 4.871], [7.663, 9.465, 1.533], [2.639, 5.95, 10.25], [3.258, 10.102, 3.953], [8.267, 2.566, 3.461], [1.423, 2.32, 6.155], [9.088, 5.265, 10.417], [0.501, 7.833, 3.23], [7.076, 7.039, 9.303], [5.526, 2.459, 2.095], [7.041, 7.61, 3.326], [8.043, 5.006, 5.117], [9.394, 0.614, 5.114], [5.824, 4.421, 8.3], [11.398, 7.717, 7.062], [1.575, 0.267, 8.876], [1.129, 9.968, 7.153], [3.896, 1.747, 11.395], [0.542, 3.287, 8.929], [0.413, 4.62, 11.165], [9.367, 5.727, 7.222], [10.348, 9.827, 3.766], [3.481, 0.941, 4.912], [6.49, 5.024, 3.043], [5.736, 9.715, 7.1], [7.075, 0.904, 0.586], [2.021, 8.275, 5.395], [2.518, 11.182, 11.29], [9.065, 10.881, 11.111], [3.484, 3.693, 3.598], [6.766, 0.272, 6.136], [0.953, 7.233, 11.37], [2.9, 5.16, 7.905], [2.531, 0.977, 2.568], [6.025, 1.81, 8.149], [3.096, 2.447, 8.77], [9.501, 7.766, 2.328], [7.338, 0.007, 3.218], [3.799, 8.241, 2.111], [8.693, 8.754, 7.642], [6.112, 2.471, 4.769], [1.802, 9.692, 1.912], [7.204, 7.335, 6.139], [7.948, 3.402, 7.234], [5.033, 7.119, 7.763], [5.146, 5.66, 5.433], [9.278, 8.381, 10.225], [2.945, 6.585, 3.747], [8.118, 0.175, 8.53], [2.304, 5.27, 1.296], [1.115, 2.055, 11.213], [9.883, 0.385, 2.107], [1.003, 11.289, 4.369], [8.075, 3.726, 0.789], [7.562, 6.975, 0.753], [2.299, 7.779, 8.031], [10.592, 10.714, 8.672], [11.357, 2.038, 3.83], [3.883, 3.485, 6.436], [10.086, 2.833, 10.72], [4.779, 10.866, 1.333], [7.582, 3.146, 9.837], [6.928, 9.712, 9.215], [3.579, 8.702, 10.759], [0.762, 4.627, 3.744], [4.614, 11.395, 9.063], [0.972, 9.315, 9.732], [9.996, 3.51, 5.754], [0.821, 4.686, 6.493]], "Si": [[1.556, 5.71, 11.445], [7.923, 7.929, 1.993], [0.681, 10.461, 8.623], [2.536, 0.033, 3.901], [1.373, 8.398, 6.829], [0.168, 3.16, 10.522], [8.741, 3.743, 10.791], [8.862, 4.435, 6.409], [10.477, 8.229, 3.542], [6.854, 3.145, 8.404]], "Ta": [[8.957, 10.105, 9.376], [7.078, 3.428, 2.344], [6.34, 11.367, 8.0], [3.18, 0.841, 9.714], [3.412, 9.66, 0.94], [2.337, 8.442, 3.462], [10.721, 0.228, 3.83], [8.284, 11.21, 1.299], [6.752, 6.25, 4.62], [4.609, 5.39, 7.284], [6.663, 8.24, 7.82], [1.883, 3.527, 7.613], [2.161, 7.827, 9.928], [4.268, 2.617, 4.866], [0.244, 3.441, 5.103], [7.582, 1.068, 4.656]], "Ti": [[2.389, 5.09, 3.07], [9.69, 7.452, 6.667], [8.305, 6.907, 10.577]]}}, "structure_relaxed_by_dft": {"cubic_cell_side_angstrom": 11.453, "positions_angstrom": {"Ga": [[5.012, 1.168, 1.267], [2.129, 1.203, 0.852]], "O": [[9.816, 7.445, 4.823], [7.647, 9.5, 1.679], [2.791, 5.948, 10.231], [3.327, 10.048, 3.947], [8.245, 2.555, 3.437], [1.386, 2.196, 6.041], [9.07, 5.303, 10.346], [0.526, 7.719, 3.102], [7.019, 6.991, 9.256], [5.245, 2.474, 2.597], [7.025, 7.532, 3.322], [8.041, 4.871, 5.131], [9.428, 0.612, 5.108], [5.855, 4.348, 8.128], [11.278, 7.696, 7.062], [1.611, 0.336, 8.884], [0.978, 9.989, 7.184], [3.83, 1.844, 11.452], [0.581, 3.172, 8.766], [0.496, 4.587, 10.947], [9.375, 5.641, 7.212], [10.397, 9.742, 3.735], [3.593, 0.974, 4.862], [6.575, 4.877, 2.983], [5.641, 9.602, 7.05], [6.91, 1.39, 1.035], [1.813, 8.394, 5.313], [2.567, 11.148, 11.294], [8.556, 11.01, 11.073], [3.063, 3.683, 3.636], [6.748, 0.163, 6.129], [0.948, 7.194, 11.143], [2.909, 5.06, 7.881], [2.716, 0.915, 2.517], [6.021, 1.731, 8.174], [3.191, 2.449, 8.705], [9.467, 7.708, 2.273], [7.184, 0.068, 3.325], [3.856, 8.211, 2.103], [8.64, 8.707, 7.632], [6.175, 2.493, 5.012], [1.851, 9.631, 1.869], [7.253, 7.203, 6.116], [8.033, 3.246, 7.245], [5.001, 7.011, 7.638], [5.128, 5.584, 5.282], [9.209, 8.413, 10.277], [2.91, 6.587, 3.8], [8.093, 0.118, 8.373], [2.212, 5.327, 1.294], [1.038, 2.012, 11.146], [9.74, 0.309, 2.09], [1.069, 11.272, 4.318], [8.167, 3.765, 0.802], [7.448, 7.035, 0.729], [2.284, 7.786, 7.903], [10.567, 10.726, 8.932], [11.349, 1.997, 3.629], [3.85, 3.457, 6.235], [10.043, 2.851, 10.545], [4.939, 10.808, 1.26], [7.51, 3.179, 9.827], [6.84, 9.638, 9.169], [3.675, 8.673, 10.698], [0.481, 4.726, 3.628], [4.573, 11.294, 9.081], [1.123, 9.327, 9.742], [10.042, 3.423, 5.744], [0.994, 4.62, 6.281]], "Si": [[1.592, 5.696, 11.313], [7.883, 7.924, 1.998], [0.694, 10.478, 8.699], [2.62, 0.03, 3.908], [1.263, 8.435, 6.796], [0.179, 3.129, 10.351], [8.723, 3.775, 10.717], [8.888, 4.333, 6.411], [10.466, 8.132, 3.485], [6.857, 3.074, 8.359]], "Ta": [[8.849, 10.098, 9.397], [7.075, 3.244, 2.24], [6.267, 11.235, 7.978], [3.219, 0.894, 9.728], [3.502, 9.617, 0.913], [2.332, 8.416, 3.428], [10.706, 0.191, 3.799], [8.055, 11.3, 1.421], [6.774, 6.106, 4.544], [4.574, 5.265, 7.145], [6.61, 8.132, 7.737], [1.945, 3.394, 7.448], [2.264, 7.793, 9.811], [4.333, 2.648, 4.595], [0.268, 3.392, 4.951], [7.568, 1.098, 4.772]], "Ti": [[2.161, 5.171, 3.074], [9.584, 7.389, 6.627], [8.24, 6.913, 10.542]]}}, "run_times": ["melt and quench on the learned potential PET-MAD-S 1.6 (with VASP's single points, to correct its pressure), 6 runs (96 to 100 atoms): 7,118 to 7,657 s each on 4 vCPUs (AMD EPYC).", "r²SCAN+rVV10 relaxation in VASP, 6 runs (96 to 100 atoms): 1,536 to 2,995 s each on 16 vCPUs (AMD EPYC, Intel Xeon).", "r²SCAN response to a field in VASP, 4 runs (96 to 100 atoms): 1,086 to 2,552 s each on 16 vCPUs (AMD EPYC, Intel Xeon).", "r²SCAN response to a field in VASP (again, by damped steps, as the Born charges had missed their sum rule) (100 atoms): 2,189 s on 16 vCPUs (Intel Xeon).", "r²SCAN+rVV10 force constants in VASP, 4 runs (96 to 100 atoms): 1,283 to 1,474 s each on 16 vCPUs (AMD EPYC).", "r²SCAN+rVV10 elastic constants in VASP, 4 runs (96 to 100 atoms): 1,887 to 3,533 s each on 16 vCPUs (AMD EPYC, Intel Xeon).", "HSE06 levels in VASP, 4 runs (96 to 100 atoms): 169 to 266 s each on 16 vCPUs (AMD EPYC).", "r²SCAN optical spectrum in VASP, 4 runs (96 to 100 atoms): 806 to 955 s each on 16 vCPUs (AMD EPYC, Intel Xeon).", "r²SCAN+rVV10 elastic constants in VASP, with no result, 2 runs: 2,260 to 2,802 s each on 16 vCPUs (AMD EPYC)."]}